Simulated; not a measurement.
{"formula": "CuSeF6", "space_group": "P-1", "property": "electric field gradients and quadrupole couplings", "method": {"name": "r²SCAN+U (U = 3 eV on Cu)", "program": "dft", "known_error": "In our tests on 74 crystals, none a known magnet or with a U, 83 quadrupole couplings lay typically 10% from the measured ones, but small ones can be far off, and in four salts with nearly degenerate d orbitals Fe's Mössbauer splittings were mostly 1.6 to 3 times too large."}, "notes": ["The gradients are for atoms at rest. Vzz is the tensor's principal value of largest size. A coupling is the size of eQVzz/h, for the isotope's tabulated quadrupole moment Q (Stone, IAEA, INDC(NDS)-0833, 2021). A site's number counts its element's sites in the structure's order.", "The gradients are those of the magnetic state, whose order, uneven filling of the orbitals or slight distortion can give a site a gradient or an asymmetry that the structure's symmetry forbids. Where it makes a site's atoms differ, the largest is given. An NQR line leaves out the hyperfine field of that order, which would split it.", "The remaining notes are on the crystal's structure and ground state.", "In our tests on five chlorides and bromides, the gap in r²SCAN with a U was up to 1.5 eV too narrow. We have tested no fluoride, whose gap may be several eV too narrow.", "r²SCAN+U can choose the wrong magnetic order, or give one to a crystal that really has none.", "With a U, an order of the d orbitals can distort a crystal far more than it really does."], "caution": "The crystal's structure or ground state is in some doubt; see the notes after the results.", "values": {"sites": {"Cu": {"Vzz_1e21_V_per_m2": 29.4, "asymmetry": 0.06, "Vzz_axis": "towards a neighbouring F", "isotope": "63Cu", "quadrupole_coupling_size_MHz": 156, "highest_NQR_line_MHz": 78.3}, "Se": {"Vzz_1e21_V_per_m2": 6.27, "asymmetry": 0.12}, "F1": {"Vzz_1e21_V_per_m2": 17.0, "asymmetry": 0.29}, "F2": {"Vzz_1e21_V_per_m2": 15.7, "asymmetry": 0.17}, "F3": {"Vzz_1e21_V_per_m2": 16.0, "asymmetry": 0.22}}}, "structure": {"cell": {"a": 4.999, "b": 5.086, "c": 5.373, "alpha": 91.81, "beta": 115.72, "gamma": 119.2}, "sites": [["Cu", "1a", 0, 0, 0], ["Se", "1g", 0, 0.5, 0.5], ["F", "2i", 0.1316, 0.8869, 0.7522], ["F", "2i", 0.1397, 0.7403, 0.2603], ["F", "2i", 0.4794, 0.6082, 0.7418]], "relaxed_in": "r²SCAN+U (U = 3 eV on Cu)", "starting_structure": "a calculated one from the Alexandria database"}, "ground_state": {"method": "r²SCAN+U", "program": "dft", "energy_above_hull_meV_per_atom": 143, "magnetic_order": "antiferromagnetic"}, "notes_on_the_results": {"notes": ["By Löwdin's projections, Cu's d orbitals hold 9.13 electrons, and dxy + dx²−y² − (dxz + dyz)/2 − dz² is +0.80, with z along the axis of Vzz. These counts move charge from anions to cations, so they compare only between sites with like neighbours, and to about 0.03 electron. A positive imbalance makes Vzz more positive, but uneven p orbitals, which aren't counted, often outweigh it.", "The remaining notes are on the crystal's structure and ground state.", "The crystal's relaxation began in space group R-3 with 8 atoms in the primitive cell, and didn't keep that symmetry.", "The electrons with a U may settle in several states, and this is the lowest that a search found in this cell."]}, "run_times": {"this_property": ["r²SCAN+U single point with electric field gradients (16 atoms, 192 k-points, spin-polarised): 28 s on 16 vCPUs (AMD EPYC).", "r²SCAN+U single point (16 atoms, 192 k-points, spin-polarised): 31 s on 16 vCPUs (AMD EPYC).", "Together these used 16 vCPU-minutes."]}}